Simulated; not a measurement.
{"material": "amorphous SiO₂/largely crystalline HfO₂ with an oxide layer of 50% Ag and 50% Sn", "family": "dipole layers between amorphous silica and largely crystalline hafnia", "design": {"dopant": "Ag", "codopant": "Sn", "share": 50}, "added_cations_1e14_per_cm2": {"Ag": 3.63, "Sn": 3.63}, "method": "Learned potentials made this structure. NEP89 quenched the two films, and PET-MAD relaxed them, and then, with every mass set to 25 u, melted the middle of the stack at 5000 K, held it at 3200 K for 4.5 ps, cooled it to 1400 K in 9 ps and then to 100 K, and relaxed it. r²SCAN at 500 eV (PAW, Γ point, dipole correction) then relaxed it for up to 12 steps, towards 0.12 eV/Å. Atoms tagged 0 stayed where the potentials put them, and those tagged 2 moved as one body. The undoped stacks' and crystalline oxides' values were calculated beforehand in the DFT code, with the same PAW files. A threshold shift is the vacuum step of a blank, which is the same stack with a layer of HfO₂, less this stack's.", "check_against_measurements": "This method missed its check: for six elements, differences between mean shifts were 0.32 V off, where 0.25 was allowed and predicting no change gives 0.44. That supports a large change's direction, and not its size. The other quantities are unchecked. No measured shift was compared for Ag. No measured shift was compared for Sn.", "limits": "There is no silicon channel, gate metal or fixed charge, and the layer was put at the interface by hand. The potentials have no explicit long-range electrostatics. PET-MAD's energies favour large dipoles more than r²SCAN's do, so it probably exaggerates differences between layers. The slab's free faces can set its gap. The melt's height is fixed by an assumed volume for each oxide, which the added thickness mostly repeats.", "note": "This is one small glass. Its step scatters from glass to glass by 0.6 to 1.2 V, depending on the layer, so only the mean of many is a prediction. A state's shares are as the DFT code divides it among the atoms, and another division would give other shares.", "zero_of_the_shifts": "The blank only adds HfO₂ to HfO₂, which should shift nothing, yet its vacuum step lies 0.26 ± 0.05 V from that of the stack with no layer, for an unknown cause. So the zero of these shifts is unsure by about that much, and those from the blank were mostly more negative than the measured ones.", "threshold_shift_of_all_cells_V": {"mean": -0.548, "standard_error": 0.089, "cells": 108, "mean_from_the_stack_with_no_layer": -0.274}, "r2SCAN": {"vacuum_step_hafnia_less_silica_eV": -1.141, "slab_gap_eV": 1.902, "highest_filled_state_shares": {"O": 0.45, "Si": 0.01, "Hf": 0.0, "Sn": 0.0, "Ag": 0.53}, "lowest_empty_state_shares": {"O": 0.52, "Si": 0.05, "Hf": 0.04, "Sn": 0.2, "Ag": 0.19}, "threshold_shift_V": -0.224, "largest_force_left_eV_per_angstrom": 0.118, "dopants": {"Ag": {"effective_coordination_number": 3.06, "oxygen_bond_angstrom": 2.329, "share_of_its_oxygens_on_Si": 0.82, "share_of_its_oxygens_on_Hf": 0.27}, "Sn": {"effective_coordination_number": 4.5, "oxygen_bond_angstrom": 2.0, "share_of_its_oxygens_on_Si": 0.76, "share_of_its_oxygens_on_Hf": 0.24}}, "Si_O_Si_bridges": 39, "oxygens_on_one_Si": 18, "O_O_bonds": 0}, "structure_from_the_learned_potentials": {"cell_angstrom": [10.5, 10.5, 29.0], "elements": "O O O O O Si Si O Si Si Si Si O O O O O O Si O O O Si O Si Si O Si Si O O O O O O Si O O O O Si O O O O Si Si Si O O O Si Si Si O O O O O O O Si O O O Si O O Si Si O O Hf O O O Hf Hf O O O O Hf O O Hf O O Hf O Hf O O O Hf O O O O O Hf Hf O O O O O O O Hf O O O O O O O Hf Hf Hf Hf O O O O O Hf O O Hf Hf O O Hf Hf O O Hf Hf O Hf Hf O O Sn Ag Ag O O O O O Sn Ag Sn O O Sn O O Ag O", "tags": "000111011101001011000011101100111010001100010100101011000010011110001111122112112121112111222211122221122222211211121122211122222212112112111221111111111111111111", "positions_angstrom": [[0.65, 7.372, 8.72], [7.923, 1.244, 8.949], [8.606, 9.774, 5.936], [0.467, 9.844, 15.574], [2.958, 8.415, 9.467], [7.857, 6.817, 10.093], [7.054, 9.508, 6.378], [6.769, 7.124, 11.24], [8.111, 2.825, 9.325], [8.647, 6.265, 16.326], [3.577, 5.791, 7.311], [5.413, 6.458, 11.855], [9.646, 9.429, 8.243], [1.666, 3.479, 5.384], [8.956, 7.991, 10.254], [0.365, 2.667, 7.482], [9.781, 1.774, 15.714], [2.019, 6.644, 11.184], [6.63, 6.561, 7.114], [2.725, 1.775, 7.005], [2.504, 6.864, 6.712], [7.392, 6.573, 8.558], [4.371, 8.911, 13.578], [4.881, 9.875, 12.387], [9.399, 4.37, 11.26], [6.426, 0.661, 8.686], [5.584, 0.389, 10.024], [1.729, 3.469, 13.981], [10.016, 9.482, 6.675], [9.395, 3.806, 5.611], [9.507, 3.083, 10.206], [8.617, 5.452, 10.405], [0.238, 3.995, 14.415], [0.58, 0.2, 6.492], [4.89, 2.002, 12.001], [1.262, 1.297, 7.495], [8.175, 3.65, 7.924], [7.003, 2.709, 5.685], [6.894, 3.22, 10.315], [4.466, 6.472, 10.545], [0.353, 3.848, 6.335], [1.536, 0.612, 8.924], [5.041, 6.431, 7.402], [3.088, 0.252, 10.83], [3.737, 4.37, 6.565], [1.375, 5.89, 12.476], [5.783, 1.675, 5.994], [3.136, 2.977, 6.0], [1.657, 2.196, 13.009], [4.432, 2.27, 5.267], [2.8, 9.053, 13.983], [7.929, 3.869, 6.338], [3.006, 6.753, 9.923], [2.167, 9.83, 9.878], [6.676, 9.743, 7.951], [6.801, 7.912, 6.209], [5.627, 1.62, 7.628], [6.175, 0.134, 5.552], [5.282, 9.245, 14.874], [0.434, 5.36, 6.952], [0.163, 8.031, 6.259], [10.222, 8.519, 9.448], [0.724, 9.314, 10.452], [5.679, 5.013, 12.516], [0.309, 4.921, 11.712], [0.928, 6.899, 7.165], [2.892, 5.455, 8.742], [7.207, 5.324, 6.227], [4.631, 0.57, 11.326], [9.624, 0.176, 16.085], [8.364, 9.86, 15.47], [0.78, 6.993, 13.498], [10.389, 2.292, 18.335], [1.567, 10.484, 21.72], [10.312, 8.089, 23.73], [6.85, 6.338, 20.008], [6.842, 7.604, 18.381], [3.315, 1.4, 22.204], [1.66, 1.052, 18.097], [1.523, 3.53, 18.059], [6.816, 0.031, 23.675], [2.836, 7.287, 16.139], [10.313, 6.649, 22.207], [5.0, 6.55, 18.113], [4.774, 7.375, 13.08], [8.525, 4.749, 19.651], [5.063, 7.764, 21.917], [1.459, 8.749, 18.041], [1.626, 10.187, 19.56], [6.946, 1.102, 19.819], [5.064, 9.237, 23.305], [8.575, 5.235, 21.721], [3.314, 0.031, 23.676], [8.561, 7.761, 21.919], [3.244, 2.398, 18.474], [3.273, 1.102, 20.11], [2.669, 3.106, 15.263], [6.81, 8.089, 23.733], [5.064, 2.515, 21.913], [6.815, 5.28, 23.676], [5.064, 3.986, 23.304], [1.515, 4.885, 19.666], [10.387, 9.052, 19.962], [10.317, 5.28, 23.68], [3.314, 5.282, 23.678], [3.315, 8.091, 23.731], [8.575, 10.484, 21.721], [1.566, 5.234, 21.721], [10.316, 0.029, 23.678], [10.359, 7.556, 18.477], [10.298, 3.754, 19.873], [8.564, 2.512, 21.918], [3.269, 6.364, 20.03], [1.489, 6.222, 18.184], [8.612, 8.578, 18.238], [1.563, 7.762, 21.92], [8.522, 3.163, 18.177], [3.107, 7.464, 18.21], [3.312, 6.651, 22.206], [6.812, 6.651, 22.207], [1.564, 9.236, 23.306], [3.488, 9.086, 19.453], [6.697, 3.862, 19.829], [4.854, 1.147, 18.155], [5.069, 10.488, 21.72], [10.316, 2.839, 23.728], [8.564, 9.235, 23.306], [6.812, 2.841, 23.729], [1.567, 2.512, 21.916], [1.566, 3.985, 23.305], [8.667, 10.115, 19.609], [3.316, 2.84, 23.73], [6.814, 9.058, 19.926], [5.006, 5.052, 19.582], [6.813, 1.402, 22.205], [10.259, 6.31, 20.086], [10.291, 1.119, 20.029], [8.567, 3.986, 23.305], [5.161, 10.243, 19.563], [5.756, 9.229, 17.661], [6.552, 2.435, 18.254], [10.315, 1.399, 22.204], [5.065, 5.236, 21.719], [3.297, 3.822, 19.918], [6.513, 10.163, 16.045], [2.908, 5.105, 15.964], [2.376, 0.767, 14.584], [9.457, 0.407, 17.744], [2.366, 4.849, 13.236], [6.9, 1.483, 16.558], [10.078, 7.122, 16.241], [4.919, 3.69, 17.976], [6.472, 3.212, 12.284], [5.34, 6.446, 15.321], [1.272, 8.05, 15.097], [8.383, 4.917, 15.52], [7.173, 2.419, 13.98], [8.921, 3.257, 14.546], [8.522, 3.95, 12.547], [7.282, 7.168, 16.32], [0.948, 1.958, 11.014], [8.688, 5.986, 18.004]]}, "structure_after_r2SCAN": {"cell_angstrom": [10.5, 10.5, 29.0], "elements": "O O O O O Si Si O Si Si Si Si O O O O O O Si O O O Si O Si Si O Si Si O O O O O O Si O O O O Si O O O O Si Si Si O O O Si Si Si O O O O O O O Si O O O Si O O Si Si O O Hf O O O Hf Hf O O O O Hf O O Hf O O Hf O Hf O O O Hf O O O O O Hf Hf O O O O O O O Hf O O O O O O O Hf Hf Hf Hf O O O O O Hf O O Hf Hf O O Hf Hf O O Hf Hf O Hf Hf O O Sn Ag Ag O O O O O Sn Ag Sn O O Sn O O Ag O", "tags": "000111011101001011000011101100111010001100010100101011000010011110001111122112112121112111222211122221122222211211121122211122222212112112111221111111111111111111", "positions_angstrom": [[0.65, 7.372, 8.72], [7.923, 1.244, 8.949], [8.606, 9.774, 5.936], [0.409, 9.482, 15.244], [2.959, 8.366, 9.502], [7.966, 6.732, 10.059], [7.054, 9.508, 6.378], [6.91, 6.848, 11.261], [8.107, 2.812, 9.29], [8.669, 5.909, 15.983], [3.577, 5.791, 7.311], [5.478, 6.293, 11.77], [9.646, 9.429, 8.243], [1.666, 3.479, 5.384], [8.952, 7.997, 10.248], [0.365, 2.667, 7.482], [9.835, 1.421, 15.477], [2.161, 6.462, 11.203], [6.63, 6.561, 7.114], [2.725, 1.775, 7.005], [2.504, 6.864, 6.712], [7.392, 6.573, 8.558], [4.281, 8.705, 13.397], [4.862, 9.692, 12.254], [9.502, 4.294, 11.146], [6.426, 0.661, 8.686], [5.61, 0.379, 10.021], [1.935, 3.065, 13.833], [10.016, 9.482, 6.675], [9.395, 3.806, 5.611], [9.499, 2.966, 10.157], [8.897, 5.447, 10.234], [0.426, 3.597, 14.23], [0.58, 0.2, 6.492], [4.944, 1.888, 12.036], [1.262, 1.297, 7.495], [8.175, 3.65, 7.924], [7.003, 2.709, 5.685], [6.879, 3.281, 10.228], [4.584, 6.411, 10.433], [0.353, 3.848, 6.335], [1.536, 0.612, 8.924], [5.041, 6.431, 7.402], [3.114, 0.233, 10.777], [3.737, 4.37, 6.565], [1.519, 5.532, 12.37], [5.783, 1.675, 5.994], [3.136, 2.977, 6.0], [1.868, 1.762, 12.914], [4.432, 2.27, 5.267], [2.682, 8.746, 13.663], [7.929, 3.869, 6.338], [3.077, 6.707, 9.917], [2.173, 9.816, 9.868], [6.676, 9.743, 7.951], [6.801, 7.912, 6.209], [5.627, 1.62, 7.628], [6.175, 0.134, 5.552], [5.012, 9.138, 14.766], [0.434, 5.36, 6.952], [0.163, 8.031, 6.259], [10.226, 8.519, 9.446], [0.73, 9.307, 10.454], [5.657, 4.846, 12.49], [0.508, 4.586, 11.523], [0.928, 6.899, 7.165], [2.892, 5.455, 8.742], [7.207, 5.324, 6.227], [4.637, 0.489, 11.316], [9.58, -0.193, 15.745], [8.319, 9.546, 15.069], [0.772, 6.529, 13.388], [10.363, 1.868, 17.938], [1.565, 10.008, 21.328], [10.309, 7.614, 23.338], [6.852, 5.884, 19.627], [6.845, 7.18, 18.021], [3.312, 0.925, 21.811], [1.649, 0.615, 17.66], [1.487, 3.1, 17.673], [6.813, -0.445, 23.282], [2.867, 6.955, 15.808], [10.31, 6.174, 21.814], [5.007, 6.148, 17.736], [4.82, 7.205, 12.962], [8.519, 4.31, 19.266], [5.06, 7.288, 21.524], [1.454, 8.333, 17.65], [1.619, 9.777, 19.158], [6.944, 0.652, 19.426], [5.061, 8.761, 22.912], [8.572, 4.76, 21.328], [3.311, -0.444, 23.284], [8.558, 7.286, 21.526], [3.234, 1.984, 18.016], [3.254, 0.674, 19.69], [2.87, 2.752, 15.143], [6.807, 7.614, 23.34], [5.061, 2.039, 21.52], [6.813, 4.804, 23.283], [5.061, 3.511, 22.911], [1.504, 4.432, 19.271], [10.397, 8.613, 19.588], [10.314, 4.805, 23.288], [3.311, 4.806, 23.286], [3.312, 7.616, 23.338], [8.572, 10.008, 21.328], [1.564, 4.758, 21.328], [10.313, -0.446, 23.286], [10.366, 7.131, 18.131], [10.286, 3.301, 19.489], [8.562, 2.037, 21.526], [3.275, 5.912, 19.653], [1.498, 5.802, 17.819], [8.616, 8.139, 17.891], [1.561, 7.286, 21.527], [8.509, 2.766, 17.796], [3.119, 7.052, 17.859], [3.31, 6.176, 21.813], [6.809, 6.175, 21.814], [1.562, 8.761, 22.913], [3.494, 8.668, 19.064], [6.685, 3.42, 19.459], [4.863, 0.733, 17.758], [5.066, 10.012, 21.327], [10.313, 2.364, 23.335], [8.562, 8.76, 22.913], [6.81, 2.365, 23.337], [1.564, 2.037, 21.524], [1.564, 3.51, 22.913], [8.654, 9.658, 19.243], [3.314, 2.364, 23.337], [6.798, 8.593, 19.589], [5.003, 4.617, 19.188], [6.81, 0.927, 21.812], [10.252, 5.843, 19.705], [10.305, 0.665, 19.631], [8.565, 3.51, 22.912], [5.169, 9.82, 19.177], [5.841, 8.864, 17.333], [6.546, 2.027, 17.884], [10.313, 0.924, 21.811], [5.062, 4.761, 21.326], [3.295, 3.378, 19.486], [6.499, 9.857, 15.729], [3.083, 4.795, 15.723], [2.377, 0.413, 14.783], [9.379, -0.017, 17.394], [2.528, 4.47, 13.081], [6.893, 1.198, 16.122], [10.092, 6.763, 15.936], [4.935, 3.288, 17.574], [6.536, 3.088, 12.176], [5.54, 5.822, 14.889], [1.284, 7.729, 14.848], [8.433, 4.537, 15.213], [7.456, 2.027, 13.577], [9.094, 2.935, 14.267], [8.583, 3.996, 12.434], [7.301, 6.799, 15.935], [0.722, 1.74, 11.149], [8.673, 5.589, 17.643]]}, "run_times": ["melt and quench of 2 cells with the learned potential PET-MAD, 64 runs (162 atoms): 2,588 to 4,811 s each on 4 vCPUs (AMD EPYC, Intel Xeon).", "r²SCAN relaxation, 127 runs (162 atoms): 123 to 1,212 s each on 16 vCPUs (AMD EPYC, Intel Xeon).", "HSE06 single point, 3 runs (162 atoms): 427 to 565 s each on 16 vCPUs (AMD EPYC)."]}